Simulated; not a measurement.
{"kind": "the pinning of a ferroelectric domain wall by a point defect", "material": "HfO₂", "phase": "the polar orthorhombic phase (Pca2₁), with its long axis a, its polar and spacer layers of oxygen stacked along b, and its polar axis c. Its non-polar parent is taken as the cubic fluorite", "condition": "on its own relaxed lattice", "wall": "180° wall on (100), with the tetragonal pattern reversed and the polar layers in register", "domains": "B is A under the operation (a,b,−c) about a cation's site of the cubic fluorite. The tetragonal pattern is the oxygen columns' alternating shift along a.", "route": "As the wall moves, the threefold oxygens pass through the cations' plane, into the next tetrahedron along c.", "defect": "a proton bound to O, with a charge of +1", "site": "at (0.25, 0.25, 0.25) of the non-polar parent's cell. The oxygen's site has 4 cation neighbours in A and 4 in B", "method": "Plane-wave PAW DFT at 0 K, with no applied field and no zero-point energy, in our DFT code, whose builds are named with the runs below. The main method is r²SCAN+rVV10, on whose forces the structures were relaxed. The periodic cell has 192 sites and two walls, and is 42 Å long. Its vectors are held at the clean cell's, midway through a step. The defect repeats every 7.1 Å along the wall, one to 51 Å², and every energy is for that area. A uniform background balances its charge, with no correction. Its images make a charged sheet, whose field can attract a wall that is more polarisable than a domain. One wall was put at 6 places, 2.6 Å apart. At each, the defect began on its own site, wherever the switching had carried that, and its diffusion wasn't searched. Deep in a domain the defect lies 11.8 Å or more from either wall. Each time DFT relaxed it, the learned potential PET-MAD then relaxed 11 shaken copies, and DFT tried the lowest other forms that it found, and those from the wall's other places, if any. PET-MAD also relaxed up to 14 starts each time with one nearby oxygen moved by about 1 Å. DFT tried up to three low forms from those, and any like forms from the other places, short of a hop, which lowered 1 of the 8 structures, by up to 0.06 eV. A wall's stated distance leaves out any slide or lean of under a fifth of a step. At its lowest place, the host's moves and any empty site count from a clean cell whose wall lies only about there, which can shift them by 0.1 Å or more. A climbing elastic band joins each place to the next. It began on the clean wall's path, and on another too where PET-MAD found a lower one from other orders of the moving rows. Those bands passed a lower form, which was relaxed as a further place, without shaken copies. Its band was split there, and the parts were relaxed again. So no one barrier is given for the step through the defect. The values in r²SCAN, PBEsol, LDA and HSE06 are single points on the main method's structures, stretched to each one's own lattice, which tend to agree better than separate relaxations would. Our DFT code's energies are on a shifted 2×2×1 k-mesh, at a cutoff of 540 eV (510 in HSE06). Its search for lower electronic states was on for each of those points, which were closed shells, without spin.", "numerical_checks": "For 55 cases in AlN, GaN and ZnO, a cell of 1.5 or 2 times the area, with longer columns, changed 54 bindings by 0.012 eV on average (7% of their mean size, and 0.15 eV at most, though some under 0.04 eV rose by half or more), and one by 0.22 eV, or 46% (GaN's N vacancy with a charge of +3, which took another form in the wider cell). But the barrier through the defect, less the clean wall's, fell in 46 of the 47 that have one, on average by about 100% of its mean size, and in nine enough to change its sign. For three defects in PbTiO₃, at 2.25 times the area, those two changes were 27% and 87%. For six at HfO₂'s Pbca wall, at twice the area, they were 7% and 104%, and for a charged vacancy the second changed sign. At another of HfO₂'s (010) walls three bindings fell by 8 to 38%, most for a charged vacancy that had held the wall partway through a step. So barriers, and such bindings, hold only for the cell that is named. Other walls of fluorites, and the niobates, hadn't been compared so. In 16 cases VASP's bindings on the same structures differed by 4% on average. Three times as many shaken copies changed none of 15 defects in AlN, HfO₂ and PbTiO₃ by over 1 meV, but shakes can miss a lower form altogether. Only fluorites can have had such starts, and the method says if they did. ", "lab_check": "No measured wall energy, barrier or binding energy was found for HfO₂ or ZrO₂, so these values are unchecked. Of the first twelve 180° walls calculated in Hf₀.₅Zr₀.₅O₂, the main method's lowest is the one that is locally Pbca, which is the one that has been imaged (PMC8814215). That is a weak test, since earlier calculations agree. A preprint's line scans find more La at two of HfO₂'s walls than in the domains (arXiv:2603.15041), and our mark, set beforehand, was that La paired with a vacancy binds by over 0.05 eV at more than half of the walls. It does so at four of the six that were calculated, one of them by only 0.07 eV, and the other two give no binding, since the vacancy hops. That too is weak, as it tests only a sign, and our rule for telling a hop was settled after those runs.", "doubts": ["Some of these results are doubtful; see the notes after them."], "frame": "The wall lies in the xy plane, with the domain A above it and B below, and a step moves it upwards, so that B grows. From the non-polar parent, A's cations are shifted against its anions towards +x, and B's towards −x, and at a 90° wall both towards +z as well. A row is a line of atoms along x.", "clean_wall's_barrier_eV": {"r²SCAN+rVV10": 0.097, "r²SCAN": 0.09, "PBEsol": 0.103, "LDA": 0.124, "HSE06": 0.097}, "as_the_wall_passes": {"states": ["defect deep in A, after a hop", "wall 5.2 Å below the proton's anion, after a hop", "top of band 1", "wall 0.0 Å above the proton's anion", "top of band 2", "wall 0.0 Å above the proton's anion", "top of band 3", "wall 0.3 Å below the proton's anion", "top of band 4", "wall 0.9 Å above the proton's anion", "top of band 5", "wall 5.2 Å above the proton's anion, after a hop", "top of band 6, after a hop", "wall 7.8 Å above the proton's anion, after a hop", "defect deep in B, after a hop"], "energies_eV": {"r²SCAN+rVV10": [0.0, -0.051, 0.271, 0.258, 0.425, 0.258, 0.425, 0.258, 0.356, 0.313, 0.554, -0.051, 0.102, -0.016, 0.0], "r²SCAN": [0.0, -0.053, 0.262, 0.252, 0.405, 0.252, 0.405, 0.253, 0.328, 0.266, 0.5, -0.051, 0.098, -0.015, 0.001], "PBEsol": [0.0, -0.052, 0.222, 0.207, 0.392, 0.208, 0.392, 0.205, 0.307, 0.258, 0.508, -0.051, 0.109, -0.015, 0.001], "LDA": [0.0, -0.054, 0.206, 0.185, 0.389, 0.185, 0.39, 0.18, 0.325, 0.292, 0.549, -0.055, 0.127, -0.017, -0.001], "HSE06": [0.0, -0.054, 0.275, 0.262, 0.405, 0.263, 0.405, 0.263, 0.32, 0.237, 0.473, -0.052, 0.109, -0.014, 0.003]}}, "in_r²SCAN+rVV10": {"clean_wall_energy_mJ_per_m2": 268, "single_domain": {"lattice_Å": {"a": 5.231, "b": 5.018, "c": 5.043}, "change_of_polarisation_as_the_wall_passes_by_Berry_phases_µC_per_cm2": 136.1}, "deep_in_A": {"note": "The defect has left its named site here."}, "deep_in_B": {"note": "The defect has left its named site here."}, "at_the_lowest_of_the_wall's_places": {"note": "The defect has left its named site here."}}, "from_the_last_filled_level_to_the_first_empty_one_on_the_k-mesh_deep_in_A_deep_in_B_and_at_the_lowest_place_eV": {"about": "The charged sheet bends the bands across this cell, which can narrow these by 1 eV or more, and in a squat cell its images can widen them. So they're neither the crystal's gap nor a lone defect's level.", "r²SCAN+rVV10": [4.17, 4.26, 4.36], "HSE06": [5.23, 5.34, 5.4], "with_the_walls_and_no_defect": {"r²SCAN+rVV10": 4.75, "HSE06": 5.88}}, "structure_in_r²SCAN+rVV10": {"about": "The atoms within 3.9 Å of the defect at the lowest of the wall's places, in Å from it. It has hopped there, and a vacancy's centre is still its old site.", "atoms": ["H 0.000 0.000 0.000", "O 0.294 0.552 -0.747", "O 1.005 -1.268 1.050", "O 0.408 1.366 1.750", "O -1.499 -1.302 1.207", "Hf 2.351 -0.400 -0.329", "Hf -0.256 2.456 0.076", "O 1.020 -1.729 -1.503", "O -2.110 1.380 0.492", "O -1.499 -1.707 -1.394", "Hf -0.254 -0.349 2.679", "Hf -0.261 -2.715 0.012", "Hf -0.276 -0.423 -2.685", "Hf -2.787 -0.351 -0.337", "O -2.235 0.545 -2.182", "O 2.917 1.365 0.490", "O 2.804 0.546 -2.144", "O 0.138 1.447 -3.265", "O 1.023 3.217 -1.465", "O -2.100 0.626 3.133", "O -1.490 3.288 -1.398"]}, "notes_on_the_results": {"doubts": ["In 6 of the 15 states, which are marked below, the proton has left the named anion. Their energies include that hop, so no binding, barrier or difference between the domains is given that would rest on them.", "Beside the wall the search also found a form that is 0.30 eV under the lowest place in r²SCAN+rVV10. It isn't counted, since an atom had hopped or too much of the host had moved.", "At 1 of its places the flat wall was no minimum, and all or part of it moved with no barrier.", "The lowest place is at an end of the range, so a deeper one may lie beyond it.", "Band 1 passes a form that lies at least 296 meV below both its ends (48% of its height), which the values leave out.", "Band 5 passes a form that lies at least 296 meV below both its ends (33% of its height), which the values leave out.", "Band 1 has a well on its way. Between its images the highest climbs, upwards and downwards, are 0.62 and 0.38 eV in r²SCAN+rVV10, while the other values count only its top and its ends.", "Band 5 has a well on its way. Between its images the highest climbs, upwards and downwards, are 0.37 and 0.90 eV in r²SCAN+rVV10, while the other values count only its top and its ends."]}, "run_times": ["r²SCAN+rVV10 relaxation of the unit cell in our DFT code, with starts or steps proposed by the learned potential PET-MAD, and its Berry phases (12 atoms): 73 s on 8 vCPUs (AMD EPYC).", "r²SCAN+rVV10 relaxations and elastic bands of a clean wall in our DFT code, with starts or steps proposed by the learned potential PET-MAD (96 atoms): 1,931 s on 8 vCPUs (AMD EPYC).", "r²SCAN+rVV10 single points in our DFT code, with a search for lower electronic states (96 atoms): 954 s on 8 vCPUs (AMD EPYC).", "r²SCAN+rVV10 relaxations and elastic bands of the clean wall in the defect's cell, in our DFT code, with starts or steps proposed by the learned potential PET-MAD (192 atoms): 2,864 s on 32 vCPUs (AMD EPYC).", "r²SCAN+rVV10 relaxations of the defect with the wall at one place, in our DFT code, with starts or steps proposed by the learned potential PET-MAD, 9 runs (193 atoms): 174 to 1,127 s each on 16 vCPUs (AMD EPYC, Intel Xeon).", "r²SCAN+rVV10 relaxations in our DFT code, where the defect's forms at the wall's places differed, from each other's, 3 runs (193 atoms): 1,094 to 3,105 s each on 16 vCPUs (AMD EPYC, Intel Xeon, Intel Xeon 6975P-C).", "a search by the learned potential PET-MAD for forms of the defect with one anion moved far, and r²SCAN+rVV10 relaxations in our DFT code of any low ones, 8 runs (193 atoms): 117 to 664 s each on 16 vCPUs (AMD EPYC, Intel Xeon).", "r²SCAN+rVV10 elastic bands of one step of the wall, in our DFT code, with starts or steps proposed by the learned potential PET-MAD, 5 runs (193 atoms): 1,240 to 5,950 s each on 16 vCPUs (AMD EPYC, Intel Xeon).", "r²SCAN+rVV10 elastic band in our DFT code, repeated with more images, with starts or steps proposed by the learned potential PET-MAD, 2 runs (193 atoms): 1,254 to 1,400 s each on 16 vCPUs (AMD EPYC, Intel Xeon).", "r²SCAN+rVV10 single points in our DFT code, with a search for lower electronic states, 2 runs (192 to 193 atoms): 1,357 to 4,559 s each on 16 vCPUs (AMD EPYC, Intel Xeon 6975P-C).", "r²SCAN relaxation of the unit cell in our DFT code, with starts or steps proposed by the learned potential PET-MAD, and its Berry phases (12 atoms): 61 s on 8 vCPUs (AMD EPYC).", "r²SCAN single points in our DFT code, with a search for lower electronic states, 2 runs (192 to 193 atoms): 1,471 to 5,116 s each on 16 vCPUs (AMD EPYC, Intel Xeon).", "PBEsol relaxation of the unit cell in our DFT code, with starts or steps proposed by the learned potential PET-MAD, and its Berry phases (12 atoms): 63 s on 8 vCPUs (AMD EPYC).", "PBEsol single points in our DFT code, with a search for lower electronic states, 2 runs (192 to 193 atoms): 311 to 1,084 s each on 16 vCPUs (AMD EPYC).", "LDA relaxation of the unit cell in our DFT code, with starts or steps proposed by the learned potential PET-MAD, and its Berry phases (12 atoms): 55 s on 8 vCPUs (AMD EPYC).", "LDA single points in our DFT code, with a search for lower electronic states, 2 runs (192 to 193 atoms): 309 to 1,384 s each on 16 vCPUs (AMD EPYC, AMD EPYC 9755).", "HSE06 relaxation of the unit cell in our DFT code, with starts or steps proposed by the learned potential PET-MAD (12 atoms): 63 s on 8 vCPUs (AMD EPYC).", "HSE06 single points in our DFT code, with a search for lower electronic states (192 atoms): 183 s on one H200.", "HSE06 single points in our DFT code, with a search for lower electronic states (193 atoms): 423 s on one H100."]}